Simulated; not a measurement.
{"material": "amorphous SiO₂/largely crystalline HfO₂ with an oxide layer of 50% Li and 50% Nb", "family": "dipole layers between amorphous silica and largely crystalline hafnia", "design": {"dopant": "Li", "codopant": "Nb", "share": 50}, "added_cations_1e14_per_cm2": {"Li": 3.63, "Nb": 3.63}, "method": "Learned potentials made this structure. NEP89 quenched the two films, and PET-MAD relaxed them, and then, with every mass set to 25 u, melted the middle of the stack at 5000 K, held it at 3200 K for 4.5 ps, cooled it to 1400 K in 9 ps and then to 100 K, and relaxed it. r²SCAN at 500 eV (PAW, Γ point, dipole correction) then relaxed it for up to 12 steps, towards 0.12 eV/Å. Atoms tagged 0 stayed where the potentials put them, and those tagged 2 moved as one body. The undoped stacks' and crystalline oxides' values were calculated beforehand in the DFT code, with the same PAW files. A threshold shift is the vacuum step of a blank, which is the same stack with a layer of HfO₂, less this stack's.", "check_against_measurements": "This method missed its check: for six elements, differences between mean shifts were 0.32 V off, where 0.25 was allowed and predicting no change gives 0.44. That supports a large change's direction, and not its size. The other quantities are unchecked. No measured shift was compared for Li. No measured shift was compared for Nb.", "limits": "There is no silicon channel, gate metal or fixed charge, and the layer was put at the interface by hand. The potentials have no explicit long-range electrostatics. PET-MAD's energies favour large dipoles more than r²SCAN's do, so it probably exaggerates differences between layers. The slab's free faces can set its gap. The melt's height is fixed by an assumed volume for each oxide, which the added thickness mostly repeats.", "note": "This is one small glass. Its step scatters from glass to glass by 0.6 to 1.2 V, depending on the layer, so only the mean of many is a prediction. A state's shares are as the DFT code divides it among the atoms, and another division would give other shares.", "zero_of_the_shifts": "The blank only adds HfO₂ to HfO₂, which should shift nothing, yet its vacuum step lies 0.26 ± 0.05 V from that of the stack with no layer, for an unknown cause. So the zero of these shifts is unsure by about that much, and those from the blank were mostly more negative than the measured ones.", "threshold_shift_of_all_cells_V": {"mean": -0.575, "standard_error": 0.079, "cells": 125, "mean_from_the_stack_with_no_layer": -0.315}, "r2SCAN": {"vacuum_step_hafnia_less_silica_eV": -1.165, "slab_gap_eV": 3.47, "highest_filled_state_shares": {"O": 0.96, "Si": 0.0, "Hf": 0.04, "Li": 0.0, "Nb": 0.0}, "lowest_empty_state_shares": {"O": 0.3, "Si": 0.0, "Hf": 0.05, "Li": 0.0, "Nb": 0.65}, "threshold_shift_V": -0.2, "largest_force_left_eV_per_angstrom": 0.714, "dopants": {"Li": {"effective_coordination_number": 2.64, "oxygen_bond_angstrom": 1.978, "share_of_its_oxygens_on_Si": 0.44, "share_of_its_oxygens_on_Hf": 0.33}, "Nb": {"effective_coordination_number": 5.09, "oxygen_bond_angstrom": 1.976, "share_of_its_oxygens_on_Si": 0.14, "share_of_its_oxygens_on_Hf": 0.68}}, "Si_O_Si_bridges": 44, "oxygens_on_one_Si": 8, "O_O_bonds": 0}, "structure_from_the_learned_potentials": {"cell_angstrom": [10.5, 10.5, 29.0], "elements": "O O O O O Si Si O Si Si Si Si O O O O O O Si O O O Si O Si Si O Si Si O O O O O O Si O O O O Si O O O O Si Si Si O O O Si Si Si O O O O O O O Si O O O Si O O Si Si O O Hf O O O Hf Hf O O O O Hf O O Hf O O Hf O Hf O O O Hf O O O O O Hf Hf O O O O O O O Hf O O O O O O O Hf Hf Hf Hf O O O O O Hf O O Hf Hf O O Hf Hf O O Hf Hf O Hf Hf O O Li O O Nb O Li O O Li O O Nb O Nb O Li O O Nb O", "tags": "00011101110100101100001110110011101000110001010010101100001001111000111112211211212111211122221112222112222221121112112221112222221211211211122111111111111111111111", "positions_angstrom": [[0.65, 7.372, 8.808], [7.923, 1.244, 9.037], [8.606, 9.774, 6.024], [0.428, 3.939, 12.526], [2.699, 10.236, 11.202], [7.429, 7.236, 10.151], [7.054, 9.508, 6.466], [6.368, 8.422, 10.347], [8.137, 2.833, 9.437], [6.179, 9.786, 11.225], [3.577, 5.791, 7.399], [3.426, 9.698, 12.555], [9.646, 9.429, 8.331], [1.666, 3.479, 5.472], [8.957, 7.837, 10.348], [0.365, 2.667, 7.57], [7.587, 5.697, 13.963], [5.056, 6.6, 13.143], [6.63, 6.561, 7.202], [2.725, 1.775, 7.093], [2.504, 6.864, 6.8], [7.392, 6.573, 8.646], [0.418, 3.144, 11.09], [0.692, 1.539, 11.319], [1.793, 4.177, 13.424], [6.426, 0.661, 8.774], [5.628, 0.384, 10.13], [6.474, 5.78, 12.795], [10.016, 9.482, 6.763], [9.395, 3.806, 5.699], [9.498, 3.203, 10.282], [8.162, 6.244, 17.779], [5.246, 1.98, 12.436], [0.58, 0.2, 6.58], [6.837, 3.106, 10.37], [1.262, 1.297, 7.583], [8.175, 3.65, 8.012], [7.003, 2.709, 5.773], [7.206, 6.273, 11.409], [4.301, 3.65, 10.407], [0.353, 3.848, 6.423], [1.536, 0.612, 9.012], [5.041, 6.431, 7.49], [2.357, 5.714, 13.495], [3.737, 4.37, 6.653], [3.473, 6.62, 12.692], [5.783, 1.675, 6.082], [3.136, 2.977, 6.088], [5.915, 4.342, 12.426], [4.432, 2.27, 5.355], [3.155, 0.321, 13.685], [7.929, 3.869, 6.425], [3.065, 4.687, 10.24], [1.338, 0.264, 10.566], [6.676, 9.743, 8.039], [6.801, 7.912, 6.297], [5.627, 1.62, 7.716], [6.175, 0.134, 5.64], [5.013, 9.566, 12.32], [0.434, 5.36, 7.04], [0.163, 8.031, 6.347], [10.183, 8.472, 9.501], [0.293, 9.475, 10.656], [2.861, 3.066, 12.952], [2.928, 8.156, 12.825], [0.928, 6.899, 7.253], [2.892, 5.455, 8.83], [7.207, 5.324, 6.315], [5.543, 3.184, 11.392], [0.476, 3.777, 16.129], [1.66, 3.852, 10.319], [3.32, 5.961, 11.218], [1.561, 10.322, 19.536], [1.464, 0.149, 21.632], [10.208, 8.254, 23.642], [10.04, 5.083, 15.915], [6.742, 7.715, 18.363], [3.211, 1.565, 22.116], [5.118, 8.964, 18.03], [3.361, 1.287, 19.85], [6.712, 0.196, 23.587], [10.304, 3.992, 19.741], [10.209, 6.814, 22.119], [6.651, 1.308, 19.953], [3.144, 6.454, 19.987], [8.471, 5.139, 19.511], [4.96, 7.928, 21.829], [6.738, 9.219, 19.841], [1.434, 5.196, 19.473], [3.042, 3.909, 19.545], [4.96, 9.402, 23.217], [8.471, 5.4, 21.633], [3.21, 0.196, 23.588], [8.457, 7.926, 21.831], [10.122, 2.401, 18.357], [1.404, 6.559, 17.964], [6.223, 6.321, 16.029], [6.706, 8.254, 23.645], [4.96, 2.68, 21.825], [6.712, 5.445, 23.588], [4.961, 4.151, 23.216], [3.111, 2.399, 18.047], [8.366, 1.196, 18.038], [10.213, 5.445, 23.592], [3.211, 5.446, 23.59], [3.211, 8.256, 23.643], [8.472, 0.148, 21.633], [1.463, 5.398, 21.633], [10.213, 0.194, 23.59], [7.972, 5.212, 15.909], [10.291, 9.274, 19.662], [8.461, 2.677, 21.83], [8.557, 3.709, 18.07], [10.106, 6.565, 19.811], [10.158, 2.427, 16.299], [1.46, 7.927, 21.832], [4.514, 3.95, 14.84], [3.271, 7.859, 17.806], [3.209, 6.816, 22.118], [6.708, 6.816, 22.119], [1.461, 9.401, 23.218], [5.528, 0.966, 14.862], [6.834, 3.665, 16.271], [1.552, 3.838, 14.967], [4.965, 0.153, 21.632], [10.212, 3.004, 23.64], [8.461, 9.4, 23.218], [6.709, 3.006, 23.641], [1.463, 2.677, 21.828], [1.463, 4.15, 23.217], [8.451, 10.344, 19.551], [3.213, 3.005, 23.642], [6.818, 6.547, 20.007], [4.762, 5.068, 19.581], [6.71, 1.567, 22.117], [1.483, 9.006, 17.881], [4.701, 3.822, 17.723], [8.464, 4.15, 23.217], [5.032, 10.385, 19.571], [5.13, 1.065, 17.771], [6.8, 2.638, 18.08], [10.212, 1.564, 22.116], [4.962, 5.401, 21.631], [3.311, 6.297, 16.251], [8.582, 9.003, 16.165], [1.358, 3.807, 17.59], [3.671, 9.058, 16.101], [4.775, 5.165, 16.209], [10.099, 7.874, 16.344], [0.962, 6.525, 15.843], [3.289, 1.904, 15.994], [10.136, 1.228, 20.026], [9.08, 9.495, 11.722], [6.581, 4.03, 19.548], [4.946, 6.459, 18.177], [10.396, 7.905, 18.14], [1.431, 1.264, 18.149], [3.955, 2.047, 14.245], [3.269, 9.221, 19.588], [6.549, 0.859, 13.246], [6.704, 9.241, 16.032], [7.489, 10.239, 12.002], [5.17, 10.147, 16.228], [8.494, 8.802, 18.103]]}, "structure_after_r2SCAN": {"cell_angstrom": [10.5, 10.5, 29.0], "elements": "O O O O O Si Si O Si Si Si Si O O O O O O Si O O O Si O Si Si O Si Si O O O O O O Si O O O O Si O O O O Si Si Si O O O Si Si Si O O O O O O O Si O O O Si O O Si Si O O Hf O O O Hf Hf O O O O Hf O O Hf O O Hf O Hf O O O Hf O O O O O Hf Hf O O O O O O O Hf O O O O O O O Hf Hf Hf Hf O O O O O Hf O O Hf Hf O O Hf Hf O O Hf Hf O Hf Hf O O Li O O Nb O Li O O Li O O Nb O Nb O Li O O Nb O", "tags": "00011101110100101100001110110011101000110001010010101100001001111000111112211211212111211122221112222112222221121112112221112222221211211211122111111111111111111111", "positions_angstrom": [[0.65, 7.372, 8.808], [7.923, 1.244, 9.037], [8.606, 9.774, 6.024], [0.168, 3.982, 12.402], [2.545, 10.43, 11.391], [7.406, 7.25, 10.139], [7.054, 9.508, 6.466], [6.469, 8.528, 10.269], [8.024, 2.844, 9.42], [6.116, 9.8, 11.217], [3.577, 5.791, 7.399], [3.351, 9.619, 12.552], [9.646, 9.429, 8.331], [1.666, 3.479, 5.472], [8.96, 7.758, 10.356], [0.365, 2.667, 7.57], [7.233, 5.869, 13.95], [4.765, 6.529, 13.142], [6.63, 6.561, 7.202], [2.725, 1.775, 7.093], [2.504, 6.864, 6.8], [7.392, 6.573, 8.646], [0.254, 3.169, 11.004], [0.45, 1.553, 11.218], [1.503, 4.141, 13.327], [6.426, 0.661, 8.774], [5.61, 0.423, 10.127], [6.207, 5.808, 12.726], [10.016, 9.482, 6.763], [9.395, 3.806, 5.699], [9.333, 3.288, 10.254], [7.709, 6.196, 17.794], [5.056, 1.952, 12.447], [0.58, 0.2, 6.58], [6.686, 3.064, 10.322], [1.262, 1.297, 7.583], [8.175, 3.65, 8.012], [7.003, 2.709, 5.773], [6.963, 6.3, 11.356], [4.156, 3.577, 10.405], [0.353, 3.848, 6.423], [1.536, 0.612, 9.012], [5.041, 6.431, 7.49], [2.058, 5.673, 13.388], [3.737, 4.37, 6.653], [3.2, 6.576, 12.648], [5.783, 1.675, 6.082], [3.136, 2.977, 6.088], [5.787, 4.303, 12.405], [4.432, 2.27, 5.355], [3.393, 0.065, 13.856], [7.929, 3.869, 6.425], [2.942, 4.63, 10.206], [1.24, 0.302, 10.572], [6.676, 9.743, 8.039], [6.801, 7.912, 6.297], [5.627, 1.62, 7.716], [6.175, 0.134, 5.64], [4.838, 9.35, 12.077], [0.434, 5.36, 7.04], [0.163, 8.031, 6.347], [10.158, 8.45, 9.508], [0.256, 9.469, 10.654], [2.529, 3.001, 12.818], [2.705, 8.124, 12.741], [0.928, 6.899, 7.253], [2.892, 5.455, 8.83], [7.207, 5.324, 6.315], [5.408, 3.134, 11.369], [-0.078, 3.586, 15.859], [1.518, 3.832, 10.224], [3.157, 5.896, 11.191], [0.692, 10.062, 19.216], [0.66, -0.235, 21.357], [9.405, 7.87, 23.367], [9.498, 4.884, 15.633], [5.951, 7.474, 18.181], [2.408, 1.182, 21.84], [4.506, 8.921, 17.535], [2.534, 0.952, 19.624], [5.909, -0.188, 23.312], [9.532, 3.651, 19.458], [9.406, 6.43, 21.844], [5.905, 0.946, 19.701], [2.342, 6.092, 19.77], [7.734, 4.779, 19.279], [4.156, 7.545, 21.553], [5.893, 8.884, 19.644], [0.688, 4.94, 19.188], [2.334, 3.599, 19.318], [4.157, 9.018, 22.942], [7.668, 5.016, 21.358], [2.407, -0.188, 23.313], [7.654, 7.542, 21.556], [9.368, 2.158, 18.011], [0.637, 6.383, 17.674], [5.769, 6.555, 16.126], [5.903, 7.871, 23.37], [4.157, 2.296, 21.55], [5.908, 5.061, 23.312], [4.157, 3.768, 22.941], [2.404, 2.187, 17.835], [7.56, 1.092, 17.705], [9.41, 5.061, 23.317], [2.407, 5.063, 23.315], [2.408, 7.872, 23.368], [7.668, -0.235, 21.358], [0.659, 5.015, 21.358], [9.409, -0.19, 23.315], [7.544, 5.343, 15.879], [9.368, 8.933, 19.365], [7.658, 2.294, 21.555], [7.898, 3.605, 17.592], [9.406, 6.213, 19.619], [9.599, 2.23, 15.941], [0.656, 7.543, 21.557], [3.997, 4.064, 14.651], [2.431, 7.859, 17.408], [2.406, 6.433, 21.842], [5.905, 6.432, 21.844], [0.658, 9.018, 22.943], [5.274, 1.499, 15.185], [6.088, 4.01, 16.052], [1.13, 3.788, 14.838], [4.162, -0.231, 21.357], [9.409, 2.621, 23.365], [7.658, 9.016, 22.942], [5.906, 2.622, 23.366], [0.66, 2.293, 21.553], [0.66, 3.767, 22.942], [7.566, 10.148, 19.228], [2.41, 2.621, 23.367], [5.975, 6.143, 19.719], [4.002, 4.858, 19.289], [5.906, 1.184, 21.842], [0.516, 8.793, 17.581], [3.834, 3.86, 17.344], [7.661, 3.767, 22.942], [4.262, 10.162, 19.272], [4.295, 1.038, 17.625], [6.049, 2.509, 17.456], [9.409, 1.18, 21.841], [4.158, 5.018, 21.356], [2.774, 6.377, 15.848], [7.513, 8.734, 15.734], [0.65, 3.623, 17.372], [2.617, 9.193, 15.971], [4.256, 5.32, 16.063], [9.081, 7.478, 16.086], [0.176, 6.38, 15.597], [2.746, 1.784, 15.698], [9.349, 0.897, 19.673], [9.0, 9.728, 11.756], [5.819, 3.69, 19.071], [4.085, 6.396, 17.975], [9.461, 7.591, 17.899], [0.71, 1.073, 17.877], [3.771, 2.232, 14.184], [2.488, 8.955, 19.152], [6.306, 0.816, 13.503], [5.638, 9.35, 15.142], [7.318, 10.268, 12.149], [4.247, 10.185, 15.853], [7.533, 8.759, 17.685]]}, "run_times": ["melt and quench of 2 cells with the learned potential PET-MAD, 64 runs (164 atoms): 2,127 to 5,883 s each on 4 vCPUs (AMD EPYC, Intel Xeon).", "r²SCAN relaxation, 125 runs (164 atoms): 100 to 627 s each on 16 vCPUs (AMD EPYC, Intel Xeon).", "HSE06 single point, 4 runs (164 atoms): 667 to 823 s each on 16 vCPUs (AMD EPYC, Intel Xeon)."]}